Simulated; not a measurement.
{"film": "Rh", "face": "Rh(111)", "precursor": "Rh(EtCp)(cod)", "co_reactants": ["NH3"], "abbreviations": {"EtCpH": "1-ethylcyclopentadiene, C7H10", "EtCp": "ethylcyclopentadienyl, C7H9", "cod": "1,5-cyclooctadiene, C8H12"}, "about": "A calculated cycle of thermal atomic layer deposition (ALD), in growth on one face of the film itself, so it says nothing of nucleation on another material. Its values are calculated, and use a measurement only where they say so. The precursor and the process may never have been tried, and volatility wasn't calculated. * marks an adsorbed species, (g) a gas and (s) a solid. Formulas show which atoms are joined, and no multiple bonds.", "caveat": "In rev-vdW-DF2's tests of this slab with Cl, CO and an adatom, a finer k-mesh than the energies' moved an energy of adsorption by up to 0.01 eV (0.6%), a wider cell (where the site was the same) by 0.04 eV (2.1%), and more held layers by 0.06 eV (3.0%), where the percentages are of those energies' mean size. The clean slab has no moment in rev-vdW-DF2, but r²SCAN+rVV10 has a magnetic state that is 3 meV an atom lower, which isn't used.", "series": ["Thermal ALD on Rh(111) with NH3, in which the metal's precursor changes", "Thermal ALD on Rh(111) from Rh(EtCp)(cod), in which the co-reactant changes", "Thermal ALD from Rh(EtCp)(cod) and NH3, in which the film or its face changes"], "conditions": "Rh(EtCp)(cod) at 10 Pa for 2 s, then NH3 at 100 Pa for 10 s, each followed by 5 s in vacuum.", "method": {"slab": "The slab was cut from the crystal at rev-vdW-DF2's lattice (a = 3.811 Å), and is 6.6 Å thick, with its lowest 50% of atoms held.", "dft": "Plane-wave PAW DFT in our DFT code. Each adsorbed fragment and each step was calculated alone on a slab about 11 to 14 Å wide. Learned potentials proposed poses and paths, and rev-vdW-DF2 gave the structures and the adsorbates' harmonic vibrations. r²SCAN+rVV10, optB88-vdW and RPBE are single points on those. optB88-vdW is close kin to rev-vdW-DF2, so their agreement shows little. RPBE has no dispersion, and can leave a molecule unbound on those structures, which acts as a false barrier to its landing, so its kinetics means little for bulky precursors.", "network": "The steps were listed by rule: the loss of each ligand, the scissions of small fragments, chosen transfers of H and of ligands, and the ways to volatile products. A step outside that list may be faster. A metal complex or silane that any of our cycles doses is taken only in the pose in which it lands, even where a step makes it on the face. Some have a form that is lower by 0.2 to about 2 eV, so such a step can be far too slow. A larger ligand breaks down only by the one or two routes that a rough search with the learned potential PET-MAD found easiest, and takes H in one order. That choice matters: for one Ru precursor, adding other cycles' carbon fragments cut the growth 7 to 600 times, and the precursor's own deposition thousands of times.", "rates": "Harmonic transition-state theory, on the adsorbates' own modes less a saddle's lowest, with those under 50 cm⁻¹ raised to that, and ideal gases with their full entropy. There's no tunnelling, and equivalent paths count once. Diffusion and a molecule's landing in its adsorbed state are assumed to have no barrier. An atom joins or leaves a solid, with no barrier, as a bare adatom. On a flat face a lone one usually lies well above the solid, so the last ligand may leave more easily at a real step or island. A metal atom can also do so with one of the face's O, as at a kink, and in a further run with one halogen. Either can give etching, which may or may not be real. Where DFT's layers of a compound film's own elements, or of Al or Zn, gather into islands, atoms also pass straight between those and the solids, which can speed etching as well as growth, though a step's values are a lone adatom's. Other atoms first have to leave theirs.", "simulation": "Our own mean-field rate equations, with 15 sites a nm² and nothing fitted to measurements, ran from the clean face for up to 100 cycles. Residues can go on building up for thousands, so even a growth that isn't marked as still changing may later fall, or stop. By-products never return, one with a metal, Si or B but no C or H leaves no faster than its vapour pressure in that functional allows (where it isn't also a reactant, and the calculated solids and 100 Pa of O2 can make it up; RPBE's is often many powers of ten above the others', and can give false etching), and the face keeps its structure. In a cycle, residues stay on top and block the face, and a solid that their chemical potentials favour is only noted. The precursor was also run by itself, on the steps that all its cycles on this face share, and once more with its metal's carbides, nitrides, oxides and phosphides free to grow and one atomic layer of the film within reach. Any carbon of its own can also become graphite, with no barrier, in a third such run, and in no other. In those three its own O, and its N except on a nitride, are crowded as its other fragments are. No other solid has a surface of its own, so the model can miss the growth of an oxide that ends a real window. The cycles ended sooner only where they repeated exactly, or were very slow to integrate. Any others are marked as still changing if their deposit varied by over 5% plus 0.005 atoms a nm² in the last 30, unless they swing. A swing's mean can depend on the time steps. Bare foreign adatoms that are under 1e-20 a site name no solid, unless the face also holds islands of them, or bare carbon chains.", "crowding": "A fragment's binding weakens as in DFT's layers of it, or of one with the same two or more atoms other than H, and steeply beyond the densest, which a small cell can make too sharp for a large ligand. Any other, and NH3, is raised by the layer's spreading pressure times its van der Waals footprint, and if it's volatile by at most its binding. Any attraction in DFT's layers is left out, unless single atoms gather into islands. A gas with a calculated vapour pressure counts as volatile above 1e-4 Pa, a sharp switch that can itself start or stop the growth. Only this cycle's own layers lend their curves, so another cycle on this face may crowd the same fragment differently. A molecule that may lie on top of the layer takes almost no room, so one that evaporates slowly can pile up past a layer. A metal complex's saddle is raised as its reactants are, and any other by the mean of its two sides. There are no hydrogen bonds between unlike species, so NH3 and H2O are hindered too much. In 5678 of our rev-vdW-DF2 calculations of a fragment or a saddle in a layer of another, made after this rule was chosen, the mean rise was 0.52 eV, and 0.80 eV by this rule, whose mean error was 0.50 eV (77% of the rises' mean size). 40% of those layers were of O, CO, Cl or F, and 75% on pure metals. A full layer can jam, since a step's products need their whole size in it, which can give a false lack of growth. Growth can be very sensitive to those sizes: making one residue 7% smaller cut one cycle's a hundredfold, and giving fragments that differ only in H their own sizes, in place of one, moved some onsets by over 200 K, in several functionals alike. The model also assumes that H crowds only H, that bare metal atoms crowd only each other, that a co-reactant's own O, N, halogen, Si, B, Al or Zn species crowd only each other (but for O beside a halide or oxide precursor), and that all the rest crowd each other. In DFT's layers those groups do crowd each other. The assumption stands in for a real layer's defects and for reactions on top of it, so the groups' amounts can add up to more than a real face holds. One further run has a single group. Where a layer was calculated in two cells, and its lone fragment binds more strongly in the wider one than in the narrower, that gain is left out, as is any smaller repulsion."}, "checks_against_measurements": ["This model missed our pass mark against published processes (70% of each outcome right, and temperatures within 50 K, better than guessing their median and 75% in order). So did an earlier version, whose cases guided its changes. It ran at its own doses, on flat faces, and is fitted to no case, but wasn't built blind to any. Growth counted, self-limited or not, at any temperature that the paper tried, unless one foreign solid stayed favoured. The figures are rev-vdW-DF2's. Its new cases are too few for a pass. Of 6 processes that grew the metal, it grew it in 3, but all of those are just old cases with one more dose. In 6 that grew an oxide or a nitride, it grew no metal, but nothing else either. For 7 precursors, its temperatures of decomposition were a mean 219 K from the published ones (42% of the absolute temperature; +162 K with its sign), or 120 K (23%; +40 K) if their carbon can become graphite, against 85 K for guessing their median. Many of the published ones are only upper bounds, and one is disputed. On the old cases, which are no test of the changes, it grew the metal in 19 of the 24 that did (RPBE in 4, and rev-vdW-DF2 in 2 if every adsorbate crowds every other), and wrongly in 3 of the 11 that didn't. It was off by 78 K (16%; +58 K) in 18 lowest reported temperatures of growth, against 47 K for guessing, and by 267 K (50%; +255 K) in 8 of decomposition, or 126 K (24%; +37 K) with graphite, against 86 K. Temperatures outside 50 to 650 °C count as those ends, and without graphite 9 of the 15 precursors didn't decompose below 650 °C. Most of the processes that grew the metal burn the ligands of Ru, Rh or Ir, and none confirms the model's growth from a chloride, or of a silicide or an aluminide.", "Against the tabulated enthalpies of 26 whole reactions of 12 precursors (halides, carbonyls and RuO₄), for each molecule of precursor, the mean absolute error was 1.57 eV (47% of the mean size) in rev-vdW-DF2, 1.59 (47%) in r²SCAN+rVV10, 1.94 (57%) in optB88-vdW and 1.76 (52%) in RPBE. Every one was too far uphill in every method, so the methods' spread doesn't show this error. VASP repeated three of them in all but RPBE, and was a further 0.05 to 0.36 eV uphill (2% to 13% of the error). In rev-vdW-DF2, 93 differences between them of over 0.3 eV (5.1 on average) were 15% off, and 95% had the right sign. So rev-vdW-DF2 missed our pass mark (0.5 eV and 15%). For 3 that burn two precursors' ligands, the mean absolute error was 5.53 eV (8.9% of the mean size) in rev-vdW-DF2, 4.46 (7.1%) in r²SCAN+rVV10, 5.67 (9.1%) in optB88-vdW and 4.88 (7.8%) in RPBE. So rev-vdW-DF2 missed our pass mark (the same).", "Against 15 barriers of small molecules on Ru, Rh, Ir and NiAl, derived from measurements (three are those of functionals that match molecular beams, one of them RPBE), the mean absolute error was 0.41 eV (46% of the mean size) in rev-vdW-DF2, 0.50 (55%) in r²SCAN+rVV10, 0.35 (39%) in optB88-vdW and 0.16 (18%) in RPBE. On average rev-vdW-DF2 put the 7 from the gas 0.56 eV (77%) too low, the 5 splittings on the surface 0.29 eV (31%) too low and the 3 recombinations 0.28 eV (22%) too high. In rev-vdW-DF2, 29 differences between them of over 0.2 eV (0.87 on average) were 58% off, and 86% had the right sign. So rev-vdW-DF2 missed our pass mark (0.2 eV and 25%, with differences under 50% off and 85% right in sign). RPBE met it. Trends between faces are barely tested. No measured case had a halogen, a precursor or a large ligand, or was on Mo or a silicide.", "Against 9 binding energies of H, O and small molecules on Ru, Rh and Ir, derived from measurements, the mean absolute error was 0.33 eV (29% of the mean size) in rev-vdW-DF2, 0.49 (43%) in r²SCAN+rVV10, 0.33 (29%) in optB88-vdW and 0.29 (25%) in RPBE. In rev-vdW-DF2, all of them were too strong. RPBE's error is mostly that of NH₃ and two alkanes, which it binds too weakly or not at all. In rev-vdW-DF2, 7 differences between them of over 0.2 eV (0.61 on average) were 25% off, and 100% had the right sign. So rev-vdW-DF2 missed our pass mark (0.2 eV and 25%, with differences under 50% off and 85% right in sign). Trends between faces are barely tested. No measured case had a halogen, a precursor or a large ligand, or was on Mo or a compound."], "this_network": {"fragments": 89, "steps": {"with a saddle": 116, "with an estimated top": 2}, "layers": 13}, "how_steps_are_given": "Each functional's list is the reaction energy and the barrier (electronic, in eV), and log10 of the rate constant per second at 200, 300 and 400 °C. All are for the bare face, and count from reactants that lie apart, so crowding changes them. A rate is the constant times each reactant's coverage, and a landing's is for one site at its dose's pressure. The bonds and the prefactor are rev-vdW-DF2's, and the prefactor goes with the electronic barrier at 300 °C. The lists of fastest steps rank only scissions, chosen transfers and desorption, and not additions or most other reverse steps, which may be faster.", "cycle": {"simulation": "rev-vdW-DF2's at 400 °C", "outcome": "self-limited growth", "its last cycle's balance for each Rh atom, to two figures, without traces but with side reactions, which an endless supply of gas can make huge": "Rh(EtCp)(cod)(g) + 18 NH3(g) → Rh(s) + 15 HCN(g) + 31 H2(g) + 1.8 N2(g)", "route": "One closed route along that cycle's net flows, for one unit of Rh. Others run beside it, so its net reaction needn't be the balance.", "net": {"reaction": "Rh(EtCp)(cod)(g) + 15 NH3(g) → Rh(s) + 15 HCN(g) + 51/2 H2(g)", "electronic energy, and free energy at 200, 300 and 400 °C with each gas at 1 bar, in eV": {"rev-vdW-DF2": [33.16, 11.31, 7.99, 4.6], "r²SCAN+rVV10": [36.93, 15.08, 11.76, 8.37], "optB88-vdW": [31.47, 9.62, 6.3, 2.92], "RPBE": [30.66, 8.81, 5.49, 2.1]}, "agreement": "The functionals agree on the sign at 300 °C, where they differ by up to 6.27 eV, or 80% of its mean size.", "by_other_methods": {"about": "Enthalpy at 298 K, partly from measurement. The gases and the solid's free atoms are in each method, in Gaussians, with rev-vdW-DF2's vibrations. The atoms condense by their elements' measured enthalpies of sublimation (CRC Handbook, 2000), and a compound forms from its elements in rev-vdW-DF2. It has no spin–orbit coupling, whose lowering of a heavy atom would put deposition further downhill. No rate or simulation uses it. Against the tabulated enthalpies of 12 reductions of gaseous halides and oxides by H₂, the mean absolute error was 0.46 eV (20% of the mean size) in ωB97M-V, 0.55 (23%) in ωB97M(2) and 0.35 (15%) in CCSD(T). So ωB97M-V missed our pass mark (0.5 eV and 15%). On the 26 reactions by which the slabs' methods were checked, the mean absolute error was 0.72 eV (21% of the mean size) in ωB97M-V, 0.85 (25%) in ωB97M(2) and 0.32 (9.4%) in CCSD(T). On the 3 that burn ligands, the mean absolute error was 1.68 eV (2.7% of the mean size) in ωB97M-V, 1.68 (2.7%) in ωB97M(2) and 0.32 (2.1%) in CCSD(T) (on the 1 that gave a value). No scored case had Rh or Ir.", "enthalpy_at_25_°C_eV": {"CCSD(T)": 26.12, "ωB97M-V": 27.8, "ωB97M(2)": 27.19}}}, "doses": [{"dose": "Rh(EtCp)(cod)", "sum": "Rh(EtCp)(cod)(g) → Rh(s) + CCHCHC(C)CHC* + 2 CCHCHC* + 7 H2(g)", "steps": [{"step": "Rh(EtCp)(cod)(g) → Rh(EtCp)(cod)*", "rev-vdW-DF2": [-1.56, 0.0, 3.7, 3.6, 3.6], "r²SCAN+rVV10": [-1.96, 0.0, 3.7, 3.6, 3.6], "optB88-vdW": [-1.63, 0.0, 3.7, 3.6, 3.6], "RPBE": [0.37, 0.37, -5.2, -4.4, -3.8]}, {"step": "Rh(EtCp)(cod)* → Rh(cyclo[C(CHCH3)CHCHCHCH])(cod)* + H*", "rev-vdW-DF2": [-1.87, 0.33, 10.4, 10.8, 11.1], "r²SCAN+rVV10": [-2.1, 0.25, 11.3, 11.5, 11.7], "optB88-vdW": [-1.77, 0.48, 8.8, 9.5, 10.0], "RPBE": [-0.56, 0.69, 6.6, 7.6, 8.4], "bonds_at_the_saddle": "C–H 1.43 Å", "log10_prefactor": 13.7}, {"step": "Rh(cyclo[C(CHCH3)CHCHCHCH])(cod)* → Rh(cod)* + cyclo[C(CHCH3)CHCHCHCH]*", "rev-vdW-DF2": [-0.7, 0.05, 12.8, 12.9, 12.9], "r²SCAN+rVV10": [-0.78, 0.04, 12.9, 13.0, 13.0], "optB88-vdW": [-0.7, 0.05, 12.8, 12.9, 13.0], "RPBE": [-1.11, 0.03, 13.0, 13.1, 13.1], "bonds_at_the_saddle": "Rh–C 2.34 Å", "log10_prefactor": 13.3}, {"step": "Rh(cod)* → Rh(cyclo[CH2CH2CHCHCH2CHCHCH])* + H*", "rev-vdW-DF2": [0.12, 0.98, 3.3, 4.9, 6.0], "r²SCAN+rVV10": [0.09, 0.9, 4.1, 5.5, 6.6], "optB88-vdW": [0.18, 1.06, 2.4, 4.2, 5.4], "RPBE": [0.2, 1.36, -0.8, 1.5, 3.2], "bonds_at_the_saddle": "C–H 1.18 Å", "log10_prefactor": 13.5}, {"step": "Rh(cyclo[CH2CH2CHCHCH2CHCHCH])* → Rh* + cyclo[CH2CH2CHCHCH2CHCHCH]*", "note": "Its top is the highest of several saddles.", "rev-vdW-DF2": [0.19, 1.14, 1.4, 3.3, 4.5], "r²SCAN+rVV10": [-0.02, 1.01, 2.8, 4.4, 5.5], "optB88-vdW": [0.3, 1.21, 0.6, 2.6, 4.0], "RPBE": [1.02, 1.96, -7.3, -4.0, -1.6], "bonds_at_the_saddle": "Rh–C 2.02 Å", "log10_prefactor": 13.3}, {"step": "cyclo[CH2CH2CHCHCH2CHCHCH]* → cyclo[CH2CHCHCHCH2CHCHCH]* + H*", "rev-vdW-DF2": [-0.43, 0.4, 9.9, 10.5, 10.9], "r²SCAN+rVV10": [-0.5, 0.38, 10.1, 10.6, 11.0], "optB88-vdW": [-0.34, 0.5, 8.9, 9.6, 10.2], "RPBE": [-0.25, 0.55, 8.4, 9.2, 9.8], "bonds_at_the_saddle": "C–H 1.48 Å", "log10_prefactor": 14.0}, {"step": "cyclo[CH2CHCHCHCH2CHCHCH]* → cyclo[CCHCH2CHCHCHCH2CH]* + H*", "rev-vdW-DF2": [0.06, 0.55, 8.6, 9.4, 10.0], "r²SCAN+rVV10": [0.03, 0.55, 8.5, 9.3, 9.9], "optB88-vdW": [0.13, 0.62, 7.8, 8.7, 9.4], "RPBE": [0.11, 0.61, 7.9, 8.8, 9.5], "bonds_at_the_saddle": "C–H 1.62 Å", "log10_prefactor": 14.2}, {"step": "cyclo[CCHCH2CHCHCHCH2CH]* → cyclo[CCCH2CHCHCHCH2CH]* + H*", "rev-vdW-DF2": [-0.12, 0.45, 9.4, 10.1, 10.5], "r²SCAN+rVV10": [-0.14, 0.46, 9.3, 10.0, 10.4], "optB88-vdW": [-0.06, 0.51, 8.8, 9.5, 10.1], "RPBE": [-0.08, 0.5, 8.9, 9.6, 10.1], "bonds_at_the_saddle": "C–H 1.57 Å", "log10_prefactor": 14.0}, {"step": "cyclo[CCCH2CHCHCHCH2CH]* → cyclo[CCCH2CHCHCCH2CH]* + H*", "rev-vdW-DF2": [-0.08, 0.58, 8.2, 9.0, 9.6], "r²SCAN+rVV10": [-0.11, 0.59, 8.0, 8.9, 9.5], "optB88-vdW": [0.08, 0.73, 6.6, 7.7, 8.5], "RPBE": [0.13, 0.79, 6.0, 7.2, 8.1], "bonds_at_the_saddle": "C–H 1.52 Å", "log10_prefactor": 14.1}, {"step": "cyclo[CCCH2CHCHCCH2CH]* → cyclo[CCCH2CHCHCCHCH]* + H*", "rev-vdW-DF2": [-0.29, 0.53, 9.0, 9.7, 10.3], "r²SCAN+rVV10": [-0.36, 0.49, 9.4, 10.1, 10.6], "optB88-vdW": [-0.18, 0.66, 7.6, 8.6, 9.3], "RPBE": [-0.19, 0.64, 7.9, 8.8, 9.5], "bonds_at_the_saddle": "C–H 1.49 Å", "log10_prefactor": 14.4}, {"step": "cyclo[CCCH2CHCHCCHCH]* → cyclo[CCCHCHCCHCHCH]* + H*", "rev-vdW-DF2": [-0.32, 0.69, 7.0, 8.1, 8.8], "r²SCAN+rVV10": [-0.42, 0.64, 7.4, 8.4, 9.2], "optB88-vdW": [-0.28, 0.76, 6.1, 7.4, 8.3], "RPBE": [-0.28, 0.75, 6.2, 7.5, 8.3], "bonds_at_the_saddle": "C–H 1.48 Å", "log10_prefactor": 14.1}, {"step": "cyclo[CCCHCHCCHCHCH]* → CCHCHCHCCHCHC*", "rev-vdW-DF2": [-0.56, 0.98, 3.1, 4.8, 6.1], "r²SCAN+rVV10": [-0.74, 0.96, 3.2, 4.9, 6.2], "optB88-vdW": [-0.52, 1.02, 2.5, 4.4, 5.7], "RPBE": [-0.53, 1.0, 2.8, 4.6, 5.9], "bonds_at_the_saddle": "C–C 1.95 Å", "log10_prefactor": 13.4}, {"step": "cyclo[C(CHCH3)CHCHCHCH]* → cyclo[C(CHCH2)CHCHCHCH]* + H*", "rev-vdW-DF2": [-0.15, 0.6, 7.4, 8.3, 9.0], "r²SCAN+rVV10": [-0.24, 0.57, 7.7, 8.6, 9.2], "optB88-vdW": [-0.04, 0.71, 6.2, 7.4, 8.2], "RPBE": [0.04, 0.75, 5.9, 7.1, 7.9], "bonds_at_the_saddle": "C–H 1.34 Å", "log10_prefactor": 13.6}, {"step": "cyclo[C(CHCH2)CHCHCHCH]* → cyclo[C(CHCH)CHCHCHCH]* + H*", "rev-vdW-DF2": [0.0, 0.54, 8.7, 9.5, 10.0], "r²SCAN+rVV10": [-0.07, 0.51, 9.0, 9.7, 10.2], "optB88-vdW": [0.11, 0.64, 7.6, 8.5, 9.2], "RPBE": [0.12, 0.66, 7.4, 8.4, 9.1], "bonds_at_the_saddle": "C–H 1.61 Å", "log10_prefactor": 14.2}, {"step": "cyclo[C(CHCH)CHCHCHCH]* → cyclo[C(CHC)CHCHCHCH]* + H*", "rev-vdW-DF2": [0.0, 0.55, 8.5, 9.3, 9.9], "r²SCAN+rVV10": [-0.05, 0.56, 8.4, 9.3, 9.9], "optB88-vdW": [0.05, 0.62, 7.8, 8.8, 9.4], "RPBE": [0.02, 0.59, 8.0, 9.0, 9.6], "bonds_at_the_saddle": "C–H 1.59 Å", "log10_prefactor": 14.2}, {"step": "CCHCHCHCCHCHC* → CHCHCHC* + CCHCHC*", "rev-vdW-DF2": [0.26, 1.37, -0.4, 2.1, 3.9], "r²SCAN+rVV10": [0.2, 1.45, -1.3, 1.3, 3.2], "optB88-vdW": [0.35, 1.34, -0.1, 2.3, 4.1], "RPBE": [0.24, 1.23, 1.1, 3.3, 4.9], "bonds_at_the_saddle": "C–C 1.98 Å", "log10_prefactor": 14.1}, {"step": "cyclo[C(CHC)CHCHCHCH]* → CHCHCHC(CH)CHC*", "rev-vdW-DF2": [0.55, 1.17, 0.9, 3.0, 4.5], "r²SCAN+rVV10": [0.51, 1.19, 0.7, 2.8, 4.3], "optB88-vdW": [0.66, 1.26, -0.1, 2.2, 3.8], "RPBE": [0.67, 1.26, -0.1, 2.2, 3.8], "bonds_at_the_saddle": "C–C 1.99 Å", "log10_prefactor": 13.3}, {"step": "CHCHCHC(CH)CHC* → CCHCHC(CH)CHC* + H*", "rev-vdW-DF2": [-0.14, 0.44, 9.7, 10.4, 10.8], "r²SCAN+rVV10": [-0.21, 0.41, 10.0, 10.6, 11.0], "optB88-vdW": [-0.07, 0.51, 9.0, 9.8, 10.3], "RPBE": [-0.1, 0.49, 9.2, 9.9, 10.5], "bonds_at_the_saddle": "C–H 1.59 Å", "log10_prefactor": 14.2}, {"step": "CCHCHC(CH)CHC* → CCHCHC(C)CHC* + H*", "rev-vdW-DF2": [-0.15, 0.42, 10.3, 10.9, 11.3], "r²SCAN+rVV10": [-0.17, 0.44, 10.0, 10.7, 11.1], "optB88-vdW": [-0.15, 0.42, 10.2, 10.8, 11.3], "RPBE": [-0.29, 0.3, 11.5, 11.9, 12.2], "bonds_at_the_saddle": "C–H 1.59 Å", "log10_prefactor": 14.6}, {"step": "CHCHCHC* → CCHCHC* + H*", "rev-vdW-DF2": [-0.25, 0.33, 10.8, 11.2, 11.5], "r²SCAN+rVV10": [-0.31, 0.3, 11.0, 11.4, 11.7], "optB88-vdW": [-0.21, 0.38, 10.2, 10.7, 11.1], "RPBE": [-0.23, 0.36, 10.4, 10.9, 11.3], "bonds_at_the_saddle": "C–H 1.57 Å", "log10_prefactor": 14.1}, {"step": "2 H* → H2*, with no saddle by assumption", "times": "7", "note": "Many starts of H2* fell apart as they relaxed on the learned potential PET-MAD, so the simulation lets it split and rejoin with no saddle, beside any path that has one. DFT didn't test that.", "reaction_energy_eV": {"rev-vdW-DF2": 0.57, "r²SCAN+rVV10": 0.62, "optB88-vdW": 0.53, "RPBE": 0.53}}, {"step": "H2* → H2(g)", "times": "7", "rev-vdW-DF2": [0.47, 0.47, 9.4, 10.2, 10.7], "r²SCAN+rVV10": [0.65, 0.65, 7.4, 8.6, 9.3], "optB88-vdW": [0.39, 0.39, 10.3, 10.9, 11.3], "RPBE": [0.22, 0.22, 12.0, 12.3, 12.6], "log10_prefactor": 14.3}, {"step": "Rh* → Rh(s)", "reaction_energy_eV": {"rev-vdW-DF2": -1.55, "r²SCAN+rVV10": -1.62, "optB88-vdW": -1.47, "RPBE": -1.36}}]}, {"dose": "NH3", "sum": "CCHCHC(C)CHC* + 2 CCHCHC* + 15 NH3(g) → 15 HCN(g) + 37/2 H2(g)", "steps": [{"step": "CCHCHC(C)CHC* → CCHCHCCHC* + C*", "rev-vdW-DF2": [0.17, 1.19, 0.7, 2.9, 4.4], "r²SCAN+rVV10": [-0.02, 1.19, 0.7, 2.8, 4.4], "optB88-vdW": [0.27, 1.19, 0.7, 2.9, 4.4], "RPBE": [0.36, 1.22, 0.4, 2.6, 4.1], "bonds_at_the_saddle": "C–C 2.33 Å", "log10_prefactor": 13.3}, {"step": "CCHCHCCHC* → CHCCHCHC* + C*", "rev-vdW-DF2": [0.24, 1.34, -0.4, 2.0, 3.8], "r²SCAN+rVV10": [0.23, 1.43, -1.3, 1.3, 3.1], "optB88-vdW": [0.16, 1.23, 0.8, 3.0, 4.6], "RPBE": [0.08, 1.16, 1.5, 3.6, 5.1], "bonds_at_the_saddle": "C–C 2.15 Å", "log10_prefactor": 13.8}, {"step": "CHCCHCHC* → CCHCHC* + CH*", "rev-vdW-DF2": [-0.42, 0.83, 4.2, 5.6, 6.7], "r²SCAN+rVV10": [-0.61, 0.8, 4.5, 5.9, 6.9], "optB88-vdW": [-0.27, 0.89, 3.6, 5.1, 6.3], "RPBE": [-0.22, 0.88, 3.6, 5.2, 6.3], "bonds_at_the_saddle": "C–C 2.35 Å", "log10_prefactor": 13.0}, {"step": "CCHCHC* → CHCHC* + C*", "times": "3", "rev-vdW-DF2": [0.54, 1.53, -2.7, 0.0, 2.0], "r²SCAN+rVV10": [0.39, 1.54, -2.8, 0.0, 1.9], "optB88-vdW": [0.56, 1.56, -3.1, -0.3, 1.7], "RPBE": [0.59, 1.58, -3.3, -0.4, 1.6], "bonds_at_the_saddle": "C–C 2.08 Å", "log10_prefactor": 13.5}, {"step": "CHCHC* → CCHC* + H*", "times": "3", "rev-vdW-DF2": [0.23, 0.75, 6.4, 7.6, 8.4], "r²SCAN+rVV10": [0.19, 0.75, 6.4, 7.6, 8.4], "optB88-vdW": [0.32, 0.84, 5.5, 6.8, 7.8], "RPBE": [0.29, 0.81, 5.8, 7.1, 8.0], "bonds_at_the_saddle": "C–H 1.63 Å", "log10_prefactor": 14.2}, {"step": "CCHC* → CHC* + C*", "times": "3", "rev-vdW-DF2": [-0.02, 1.13, 2.1, 4.2, 5.6], "r²SCAN+rVV10": [-0.18, 1.13, 2.2, 4.2, 5.6], "optB88-vdW": [0.04, 1.13, 2.2, 4.2, 5.6], "RPBE": [0.07, 1.18, 1.6, 3.7, 5.2], "bonds_at_the_saddle": "C–C 2.15 Å", "log10_prefactor": 14.1}, {"step": "NH3(g) → NH3*", "times": "15", "rev-vdW-DF2": [-1.14, 0.0, 5.3, 5.2, 5.2], "r²SCAN+rVV10": [-1.26, 0.0, 5.3, 5.2, 5.2], "optB88-vdW": [-1.13, 0.0, 5.3, 5.2, 5.2], "RPBE": [-0.59, 0.0, 5.3, 5.2, 5.2]}, {"step": "CHC* → CH* + C*", "times": "3", "rev-vdW-DF2": [-0.45, 0.87, 3.6, 5.2, 6.3], "r²SCAN+rVV10": [-0.57, 0.85, 3.9, 5.4, 6.5], "optB88-vdW": [-0.45, 0.86, 3.7, 5.2, 6.3], "RPBE": [-0.42, 0.87, 3.6, 5.1, 6.3], "bonds_at_the_saddle": "C–C 2.29 Å", "log10_prefactor": 12.8}, {"step": "CH* → C* + H*", "times": "4", "rev-vdW-DF2": [0.28, 1.03, 3.5, 5.2, 6.4], "r²SCAN+rVV10": [0.17, 0.98, 3.9, 5.6, 6.8], "optB88-vdW": [0.35, 1.09, 2.8, 4.6, 5.9], "RPBE": [0.37, 1.1, 2.7, 4.5, 5.9], "bonds_at_the_saddle": "C–H 1.61 Å", "log10_prefactor": 14.2}, {"step": "NH3* + N* → NH2* + NH*", "times": "15", "rev-vdW-DF2": [0.05, 1.18, 1.1, 3.0, 4.3], "r²SCAN+rVV10": [0.06, 1.26, 0.1, 2.2, 3.7], "optB88-vdW": [0.04, 1.16, 1.2, 3.1, 4.4], "RPBE": [0.16, 1.21, 0.7, 2.6, 4.0], "bonds_at_the_saddle": "N–H 1.15 Å, N–H 1.61 Å", "log10_prefactor": 13.3}, {"step": "NH2* → NH* + H*", "times": "15", "rev-vdW-DF2": [-0.28, 0.91, 5.2, 6.6, 7.6], "r²SCAN+rVV10": [-0.34, 0.91, 5.1, 6.5, 7.6], "optB88-vdW": [-0.22, 0.98, 4.4, 6.0, 7.1], "RPBE": [-0.19, 1.01, 4.0, 5.7, 6.8], "bonds_at_the_saddle": "N–H 1.41 Å", "log10_prefactor": 14.6}, {"step": "NH* → H* + N*", "times": "30", "rev-vdW-DF2": [0.08, 1.17, 2.4, 4.3, 5.7], "r²SCAN+rVV10": [-0.01, 1.18, 2.2, 4.2, 5.6], "optB88-vdW": [0.15, 1.23, 1.8, 3.8, 5.3], "RPBE": [0.13, 1.2, 2.0, 4.0, 5.4], "bonds_at_the_saddle": "N–H 1.46 Å", "log10_prefactor": 14.6}, {"step": "C* + N* → CN*", "times": "15", "rev-vdW-DF2": [0.47, 1.88, -6.2, -2.8, -0.4], "r²SCAN+rVV10": [0.58, 2.05, -8.1, -4.3, -1.6], "optB88-vdW": [0.36, 1.87, -6.2, -2.8, -0.3], "RPBE": [0.3, 1.81, -5.5, -2.2, 0.2], "bonds_at_the_saddle": "C–N 1.84 Å", "log10_prefactor": 13.7}, {"step": "CN* + H* → HCN*", "times": "15", "rev-vdW-DF2": [-0.02, 0.82, 4.6, 6.1, 7.2], "r²SCAN+rVV10": [0.11, 0.87, 4.0, 5.6, 6.8], "optB88-vdW": [-0.05, 0.84, 4.4, 5.9, 7.0], "RPBE": [-0.04, 0.81, 4.6, 6.1, 7.2], "bonds_at_the_saddle": "C–H 1.44 Å", "log10_prefactor": 13.3}, {"step": "HCN* → HCN(g)", "times": "15", "rev-vdW-DF2": [1.53, 1.53, 0.9, 3.6, 5.5], "r²SCAN+rVV10": [1.79, 1.79, -1.9, 1.4, 3.6], "optB88-vdW": [1.42, 1.42, 2.1, 4.7, 6.4], "RPBE": [0.79, 0.79, 8.8, 10.2, 11.1], "log10_prefactor": 17.1}, {"step": "2 H* → H2*, with no saddle by assumption", "times": "37/2", "values": "as above"}, {"step": "H2* → H2(g)", "times": "37/2", "values": "as above"}]}]}, "competing_reactions": {"fastest_steps_of_each_reactant_and_ligand": {"Rh(EtCp)(cod)*": [{"step": "Rh(EtCp)(cod)* → Rh(cyclo[C(CHCH3)CHCHCHCH])(cod)* + H*", "values": "as above"}, {"step": "Rh(EtCp)(cod)* → Rh(cyclo[CH2CH2CHCHCH2CHCHCH])(EtCp)* + H*", "rev-vdW-DF2": [-1.77, 0.65, 7.1, 8.1, 8.8], "r²SCAN+rVV10": [-2.12, 0.65, 7.1, 8.1, 8.8], "optB88-vdW": [-1.59, 0.65, 7.0, 8.0, 8.7], "RPBE": [-0.25, 0.82, 5.3, 6.6, 7.5], "bonds_at_the_saddle": "C–H 1.57 Å", "log10_prefactor": 13.8}, {"step": "Rh(EtCp)(cod)* → Rh(cod)* + (EtCp)*", "note": "Its top isn't a converged saddle, but is held where a learned potential's was.", "rev-vdW-DF2": [-2.12, 0.65, 5.8, 6.9, 7.8], "r²SCAN+rVV10": [-2.32, 0.65, 5.7, 6.9, 7.7], "optB88-vdW": [-2.09, 0.7, 5.2, 6.5, 7.4], "RPBE": [-1.4, 0.75, 4.7, 6.0, 7.0], "log10_prefactor": 12.6}, {"step": "Rh(EtCp)(cod)* → Rh(EtCp)(cod)(g)", "rev-vdW-DF2": [1.56, 1.56, 1.2, 4.0, 6.0], "r²SCAN+rVV10": [1.96, 1.96, -3.0, 0.5, 3.0], "optB88-vdW": [1.63, 1.63, 0.5, 3.5, 5.5], "RPBE": [-0.37, 0.0, 13.0, 13.1, 13.1], "log10_prefactor": 17.8}], "NH3*": [{"step": "NH3* → NH3(g)", "rev-vdW-DF2": [1.14, 1.14, 4.3, 6.2, 7.5], "r²SCAN+rVV10": [1.26, 1.26, 3.0, 5.1, 6.5], "optB88-vdW": [1.13, 1.13, 4.4, 6.2, 7.5], "RPBE": [0.59, 0.59, 10.1, 11.0, 11.6], "log10_prefactor": 16.2}, {"step": "NH3* + NH* → 2 NH2*", "rev-vdW-DF2": [0.42, 1.15, 1.4, 3.3, 4.6], "r²SCAN+rVV10": [0.39, 1.19, 1.0, 2.9, 4.3], "optB88-vdW": [0.41, 1.15, 1.4, 3.3, 4.6], "RPBE": [0.48, 1.18, 1.1, 3.1, 4.4], "bonds_at_the_saddle": "N–H 1.21 Å, H–N 1.38 Å", "log10_prefactor": 13.4}, {"step": "NH3* + N* → NH2* + NH*", "values": "as above"}, {"step": "NH3* → NH2* + H*", "rev-vdW-DF2": [0.13, 1.37, -0.7, 1.6, 3.2], "r²SCAN+rVV10": [0.05, 1.38, -0.8, 1.5, 3.1], "optB88-vdW": [0.19, 1.42, -1.3, 1.1, 2.7], "RPBE": [0.29, 1.52, -2.3, 0.2, 2.0], "bonds_at_the_saddle": "N–H 1.43 Å", "log10_prefactor": 13.6}], "(EtCp)*": [{"step": "(EtCp)* → cyclo[C(CHCH3)CHCHCHCH]* + H*", "rev-vdW-DF2": [-0.46, 0.34, 10.3, 10.8, 11.2], "r²SCAN+rVV10": [-0.56, 0.31, 10.7, 11.1, 11.4], "optB88-vdW": [-0.39, 0.43, 9.4, 10.1, 10.5], "RPBE": [-0.27, 0.48, 8.9, 9.7, 10.2], "bonds_at_the_saddle": "C–H 1.42 Å", "log10_prefactor": 13.8}], "cod*": [{"step": "cod* → cyclo[CH2CH2CHCHCH2CHCHCH]* + H*", "rev-vdW-DF2": [-0.63, 0.23, 11.5, 11.7, 11.9], "r²SCAN+rVV10": [-0.7, 0.22, 11.5, 11.7, 11.9], "optB88-vdW": [-0.54, 0.31, 10.6, 11.0, 11.3], "RPBE": [-0.46, 0.35, 10.1, 10.6, 11.0], "bonds_at_the_saddle": "C–H 1.33 Å", "log10_prefactor": 13.7}, {"step": "cod* → cod(g)", "rev-vdW-DF2": [2.06, 2.06, -3.5, 0.4, 3.1], "r²SCAN+rVV10": [2.57, 2.57, -9.0, -4.1, -0.8], "optB88-vdW": [1.95, 1.95, -2.3, 1.3, 3.9], "RPBE": [-0.06, 0.0, 13.0, 13.1, 13.1], "log10_prefactor": 18.5}]}, "the_precursor_alone": {"about": "One dose and purge of the precursor on the clean face at 400 °C, in rev-vdW-DF2's simulation.", "gases_given_off_less_taken_up_per_nm2": {"H2(g)": 8.6, "Rh(EtCp)(cod)(g)": -1.2}, "left_on_each_nm2": {"CCHCHC(C)CHC*": 1.5, "CCHCHCHC*": 0.98, "CCHCHC*": 0.88}, "one_of_its_routes": "Rh(EtCp)(cod)(g) → Rh(s) + CCHCHC(C)CHC* + 2 CCHCHC* + 7 H2(g)", "steps": [{"step": "Rh(EtCp)(cod)(g) → Rh(EtCp)(cod)*", "values": "as above"}, {"step": "Rh(EtCp)(cod)* → Rh(cyclo[C(CHCH3)CHCHCHCH])(cod)* + H*", "values": "as above"}, {"step": "Rh(cyclo[C(CHCH3)CHCHCHCH])(cod)* → Rh(cod)* + cyclo[C(CHCH3)CHCHCHCH]*", "values": "as above"}, {"step": "Rh(cod)* → Rh(cyclo[CH2CH2CHCHCH2CHCHCH])* + H*", "values": "as above"}, {"step": "Rh(cyclo[CH2CH2CHCHCH2CHCHCH])* → Rh* + cyclo[CH2CH2CHCHCH2CHCHCH]*", "values": "as above"}, {"step": "cyclo[CH2CH2CHCHCH2CHCHCH]* → cyclo[CH2CHCHCHCH2CHCHCH]* + H*", "values": "as above"}, {"step": "cyclo[CH2CHCHCHCH2CHCHCH]* → cyclo[CCHCH2CHCHCHCH2CH]* + H*", "values": "as above"}, {"step": "cyclo[CCHCH2CHCHCHCH2CH]* → cyclo[CCCH2CHCHCHCH2CH]* + H*", "values": "as above"}, {"step": "cyclo[CCCH2CHCHCHCH2CH]* → cyclo[CCCH2CHCHCCH2CH]* + H*", "values": "as above"}, {"step": "cyclo[CCCH2CHCHCCH2CH]* → cyclo[CCCH2CHCHCCHCH]* + H*", "values": "as above"}, {"step": "cyclo[CCCH2CHCHCCHCH]* → cyclo[CCCHCHCCHCHCH]* + H*", "values": "as above"}, {"step": "cyclo[CCCHCHCCHCHCH]* → CCHCHCHCCHCHC*", "values": "as above"}, {"step": "cyclo[C(CHCH3)CHCHCHCH]* → cyclo[C(CHCH2)CHCHCHCH]* + H*", "values": "as above"}, {"step": "cyclo[C(CHCH2)CHCHCHCH]* → cyclo[C(CHCH)CHCHCHCH]* + H*", "values": "as above"}, {"step": "cyclo[C(CHCH)CHCHCHCH]* → cyclo[C(CHC)CHCHCHCH]* + H*", "values": "as above"}, {"step": "CCHCHCHCCHCHC* → CHCHCHC* + CCHCHC*", "values": "as above"}, {"step": "cyclo[C(CHC)CHCHCHCH]* → CHCHCHC(CH)CHC*", "values": "as above"}, {"step": "CHCHCHC(CH)CHC* → CCHCHC(CH)CHC* + H*", "values": "as above"}, {"step": "CCHCHC(CH)CHC* → CCHCHC(C)CHC* + H*", "values": "as above"}, {"step": "CHCHCHC* → CCHCHC* + H*", "values": "as above"}, {"step": "2 H* → H2*, with no saddle by assumption", "times": "7", "values": "as above"}, {"step": "H2* → H2(g)", "times": "7", "values": "as above"}, {"step": "Rh* → Rh(s)", "values": "as above"}]}, "by_thermodynamics": {"about": "Each reactant's most favourable overall reaction by itself or with the film, whatever its rate, among the calculated solids and this network's gases, by rev-vdW-DF2's free energy at 300 °C.", "Rh(EtCp)(cod)": {"reaction": "Rh(EtCp)(cod)(g) → Rh(s) + 39/4 C(s) + 21/4 CH4(g)", "electronic energy, and free energy at 200, 300 and 400 °C with each gas at 1 bar, in eV": {"rev-vdW-DF2": [-5.4, -8.44, -9.0, -9.54], "r²SCAN+rVV10": [-5.55, -8.59, -9.15, -9.69], "optB88-vdW": [-5.59, -8.63, -9.19, -9.73], "RPBE": [-4.87, -7.9, -8.46, -9.0]}, "agreement": "The functionals agree on the sign at 300 °C, where they differ by up to 0.73 eV, or 8% of its mean size."}, "NH3": {"reaction": "NH3(g) → 3/2 H2(g) + 1/2 N2(g)", "electronic energy, and free energy at 200, 300 and 400 °C with each gas at 1 bar, in eV": {"rev-vdW-DF2": [0.84, -0.01, -0.12, -0.24], "r²SCAN+rVV10": [0.99, 0.14, 0.03, -0.09], "optB88-vdW": [0.77, -0.08, -0.19, -0.31], "RPBE": [0.8, -0.05, -0.16, -0.28]}, "agreement": "The functionals disagree on the sign at 300 °C, where they differ by up to 0.22 eV, or 176% of its mean size."}}, "decomposition_in_the_gas": {"method": "Single points in Gaussian bases in our DFT code, on PBE0-D3(BJ) structures, for the single steps that a search with the learned potential OrbMol-v2 found likeliest. Saddles have transition-state theory's rates, and bonds that break without one a ceiling, from rejoining at every collision. The rates are for 10 Pa of the vapour in 100 Pa of N2, and are forward ones alone, so less is lost where the products rejoin. Surfaces, chains and routes of several steps aren't counted, and can be far faster. Against 5 measured rates of silanes' and aluminium alkyls' eliminations at high pressure, the rates were off by a mean factor of 18.1 in ωB97M-V, 19.8 in PBE0-D3(BJ) and 86.0 in r²SCAN-D4. As free-energy barriers, in ωB97M-V, 8 differences between them of over 0.2 eV (0.68 on average) were 29% off, and 100% had the right sign. So ωB97M-V missed our pass mark (tenfold, with differences under 50% off and 85% right in sign). No transition metal's rate was checked, nor the slowing at low pressure. These rates aren't in the simulation.", "Rh(EtCp)(cod)": {"fastest_at_400_°C": "Rh(EtCp)(cod) → Rh(EtCp) + cod", "doubts": ["A cyclic diene can pass its hydrogens to the metal and on to another ligand, or lose them as H2, in several steps, which the total lacks.", "Some of these results are doubtful; see the notes after them."], "log10 of a ceiling on the calculated channels' forward rate per second at 200, 300 and 400 °C": {"ωB97M-V": [-15.5, -9.0, -4.5], "PBE0-D3(BJ)": [-16.2, -10.0, -5.5], "r²SCAN-D4": [-12.9, -7.2, -3.3], "ωB97M(2)": [-18.1, -11.7, -7.0]}, "notes_on_the_results": {"doubts": ["The fastest channel, Rh(EtCp)(cod) → Rh(EtCp) + cod, needs a change of spin, so its real rate may be lower by many powers of ten.", "ωB97M-V's energy of Rh(EtCp)(cod) → Rh(EtCp) + cod is 54 kJ/mol below CCSD(T)'s 402 (both electronic), so the main value is unsure."]}}, "NH3": {"fastest_at_400_°C": "NH3 → NH2 + H", "log10 of a ceiling on the calculated channels' forward rate per second at 200, 300 and 400 °C": {"ωB97M-V": [-38.2, -29.6, -23.6], "PBE0-D3(BJ)": [-36.8, -28.6, -22.7], "r²SCAN-D4": [-36.3, -28.1, -22.3], "ωB97M(2)": [-38.4, -29.8, -23.8], "CCSD(T)": [-37.9, -29.4, -23.5]}}}}, "simulated_growth": {"about": "Simulated every 25 °C. Growth is the metal's atoms a nm² in the last cycle, and counts from 0.15. It's unlimited, as in chemical vapour deposition, if it's over 30 or if a dose of the precursor by itself still deposits over a quarter as much after 200 to 1,900 s of it, on the shared steps, which lack any traps or routes that this cycle's add. That deposit may then still be changing, by tenfold or more. What one reactant deposits otherwise is named at about that share, and etching is a net loss of the metal. Such rates assume an endless supply of gas. Self-limited growth needn't be saturated, since the cycle may clear the residues that stop a reactant by itself. A window is where growth is self-limited, the metal's share of the deposit is within 9 at.% of the film's, the precursor doesn't go on depositing with its residues, and no foreign solid is named. One is named only if it's favoured at the end of every dose (in unlimited growth, of the precursor's), among the elements and the incomplete set of compounds, nearly all binary, that were calculated. The face also has to hold over one atom a nm² of each of its foreign elements, even if only in whole ligands, so a solid may be favoured within a window too. Of several, the one that gains most for each of its atoms is named, though another may be more stable. Where the cycles swing, and no solid passes that test in all of them, one that passes it in over half of them is named. All four functionals put every checked deposition from a halide, a carbonyl or RuO4 too far uphill, by about half of its enthalpy's mean size, so a lack of growth, or etching, may be false even where they agree.", "doubt": "The precursor's carbon has no sink in the model's main runs, so any that stays shuts the face, and limits the growth by assumption. A lack of deposition by the precursor alone, or a window's upper end, is therefore no sign that it's stable. In the other limit, if its carbon can also become graphite with no barrier, which may be too easy, the precursor alone first goes on depositing at 325 °C in rev-vdW-DF2. Only bare C atoms and chains become graphite, so any other fragments can jam the face, and delay that by over 100 K. At 375 °C in rev-vdW-DF2; 375 to 400 °C in r²SCAN+rVV10; 350 to 400 °C in optB88-vdW the cycles don't settle, but swing, and their mean is given. Such swings need the model's uniform layer, and may not be real. Whether rev-vdW-DF2 has a window rests on which adsorbates are assumed to crowd each other.", "rev-vdW-DF2": {"outcomes": {"50 to 350 °C": "no growth of Rh, with solid C favoured", "375 °C": "self-limited growth, with solid C favoured", "400 to 650 °C": "self-limited growth"}, "°C": [100, 150, 200, 250, 300, 350, 400], "Rh in a cycle": [0, 0, 0, 0, 0, 0.017, 1.3], "Rh from the precursor alone, with no sink for its carbon": [0, 0, 0, 0, 0, 0, 0], "Rh from the precursor alone, if its residues can form solids, and its carbon graphite, with no barrier": [0, 0, 0, 0.0077, 0, 1.5, 2.5], "where_the_layer_swings_from_cycle_to_cycle_so_that_the_last_ones'_mean_is_given": "375 °C", "C left in broken ligands by its first dose": [17, 21, 21, 20, 20, 19, 19], "at_350_°C_where_the_cycles_give_no_growth": {"left_on_each_nm2": {"N*": 5.6, "CCHCHC*": 1.9, "CCHCHC(C)CHC*": 1.1, "CCHCHCHC*": 0.6}, "most_limiting_step": "C* + N* → CN*, in the dose and purge of NH3. Its barrier on the bare face is 1.88 eV. Made ten times faster both ways, it raises the growth a few cycles later from 0.017 to 0.97, the most of 32 tried that pile up no residue. Over the last 20 of 200 more cycles the mean growth is 0.96 with that haste, and 0.017 without."}}, "r²SCAN+rVV10": {"outcomes": {"50 to 375 °C": "no growth of Rh, with solid C favoured", "400 °C": "self-limited growth, with solid C favoured", "425 to 650 °C": "self-limited growth"}, "°C": [100, 150, 200, 250, 300, 350, 400], "Rh in a cycle": [0, 0, 0, 0, 0, 0, 0.61], "Rh from the precursor alone, with no sink for its carbon": [0, 0, 0, 0, 0, 0, 0], "Rh from the precursor alone, if its residues can form solids, and its carbon graphite, with no barrier": [0, 0, 0, 0, 0, 1.1, 2.0], "where_the_layer_swings_from_cycle_to_cycle_so_that_the_last_ones'_mean_is_given": "375 to 400 °C", "C left in broken ligands by its first dose": [17, 22, 22, 21, 20, 20, 19], "at_375_°C_where_the_cycles_give_no_growth": {"left_on_each_nm2": {"N*": 5.5, "CCHCHCHC*": 2.4, "CCHCHC*": 0.78, "CN*": 0.51}}}, "optB88-vdW": {"outcomes": {"50 to 325 °C": "no growth of Rh, with solid C favoured", "350 to 375 °C": "self-limited growth, with solid C favoured", "400 to 650 °C": "self-limited growth"}, "°C": [100, 150, 200, 250, 300, 350, 400], "Rh in a cycle": [0, 0, 0, 0, 0, 0.34, 0.63], "Rh from the precursor alone, with no sink for its carbon": [0.017, 0, 0, 0, 0, 0, 0], "Rh from the precursor alone, if its residues can form solids, and its carbon graphite, with no barrier": [0.017, 0, 0, 0, 0, 1.3, 2.7], "where_the_layer_swings_from_cycle_to_cycle_so_that_the_last_ones'_mean_is_given": "350 to 400 °C", "C left in broken ligands by its first dose": [17, 19, 21, 20, 20, 19, 19], "at_325_°C_where_the_cycles_give_no_growth": {"left_on_each_nm2": {"N*": 6.2, "CCHCHC(C)CHC*": 1.6, "CCHCHCHC*": 0.92, "CCHCHC*": 0.79}, "most_limiting_step": "NH3* + N* → NH2* + NH*, in the dose and purge of NH3. Its barrier on the bare face is 1.16 eV. Made ten times faster both ways, it raises the growth a few cycles later from 0.0016 to 0.0027, the most of 35 tried that pile up no residue. Over the last 20 of 200 more cycles the mean growth is 0.0077 with that haste, and 0.0015 without."}}, "RPBE": {"outcomes": {"50 to 650 °C": "no growth of Rh"}, "°C": [100, 150, 200, 250, 300, 350, 400], "Rh in a cycle": [0, 0, 0, 0, 0, 0, 0], "Rh from the precursor alone, with no sink for its carbon": [0, 0, 0, 0, 0, 0, 0], "Rh from the precursor alone, if its residues can form solids, and its carbon graphite, with no barrier": [0, 0, 0, 0, 0, 0, 0], "C left in broken ligands by its first dose": [0, 0, 0, 0, 0, 0, 0], "at_400_°C_where_the_cycles_give_no_growth": {"left_on_each_nm2": {"N*": 2.7}, "most_limiting_step": "Rh(EtCp)(cod)* → Rh(cyclo[C(CHCH3)CHCHCHCH])(cod)* + H*, in the dose and purge of Rh(EtCp)(cod). Its barrier on the bare face is 0.69 eV. Made ten times faster both ways, it raises the growth a few cycles later from 1.1e-07 to 9.7e-07, the most of 47 tried that pile up no residue. Over the last 20 of 200 more cycles the mean growth is 9.8e-07 with that haste, and 1.1e-07 without."}}, "rev-vdW-DF2, if every adsorbate crowds every other": {"50 to 650 °C": "no growth of Rh, with solid C favoured"}}, "one_simulated_cycle": {"about": "Cycle 5 of rev-vdW-DF2's simulation at 400 °C, on each nm². Only the largest amounts are given.", "doses": [{"dose": "Rh(EtCp)(cod)", "gases_given_off_less_taken_up": {"H2(g)": 8.6, "Rh(EtCp)(cod)(g)": -1.3, "HCN(g)": 0.42, "N2(g)": 0.094}, "left_after_its_purge": {"N*": 4.2, "CCHCHC(C)CHC*": 1.4, "CCHCHCHC*": 1.0, "CCHCHC*": 0.74, "CN*": 0.1, "CCHC*": 0.073}}, {"dose": "NH3", "gases_given_off_less_taken_up": {"H2(g)": 30, "NH3(g)": -23, "HCN(g)": 18, "N2(g)": 2.1}, "left_after_its_purge": {"N*": 4.8}}]}, "simulated_window_up_to_400_°C": {"rev-vdW-DF2": "400 °C", "r²SCAN+rVV10": "none", "optB88-vdW": "400 °C", "RPBE": "none", "agreement": "The functionals disagree on whether there is one.", "rev-vdW-DF2, if every adsorbate crowds every other": "none", "what the precursor's own deposition leaves of each window if its carbon can also become graphite with no barrier": {"rev-vdW-DF2": "none", "optB88-vdW": "none"}, "caveat": "Within rev-vdW-DF2's window, a long dose of the precursor by itself favours solid C. It might go on decomposing on that solid, which the model can't show, so a real window may end far lower.", "solids_within_a_cycle": "At 400 °C rev-vdW-DF2 favours solid C after Rh(EtCp)(cod), by 0.83 eV an atom. The model keeps such atoms on top, for another dose to remove, so a real film may be less pure, or that solid.", "self-limited growth, without the window's other conditions": {"rev-vdW-DF2": "375 to 400 °C", "r²SCAN+rVV10": "400 °C", "optB88-vdW": "350 to 400 °C", "RPBE": "none"}}}